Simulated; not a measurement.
{"formula": "CuMg14MnO16", "space_group": "P4/mmm", "property": "magnetic ground state among collinear orders", "method": {"name": "r²SCAN+U (U = 1.7 eV on Mn)", "program": "dft", "known_error": "On oxides and halides with a U in our tests, it told rightly whether a magnet has a net moment or is an antiferromagnet in 158 of 184, missed measured ordered moments by 0.3 μB on average, and gave an order to 10 of 11 that really have none. Its competing phases and elements may have used any of our builds. Put on one zero, their energies agreed within 0.13 meV per atom in nine of ten, but about one magnetic run in fifty ended in another state."}, "notes": ["The moments are spins alone, and a site's is that within a sphere whose radius is about 0.4 of its atom's shortest bond.", "A label such as O1 counts that element's sites, in the structure's order.", "Moments that are too large can reverse the polarisation's sign, as they do in iron.", "r²SCAN binds monovalent Cu in oxides too weakly against divalent Cu and the metal, by about 0.1 eV for each Cu atom in our test against measurement. So it makes Cu₂O unstable against CuO and Cu, though the real one is stable."], "caution": "Some of these results are doubtful; see the notes after them.", "values": {"magnetic_order": "ferromagnetic", "kind_of_order_is_decided_in_this_method": false, "net_moment_μB_per_formula_unit": 5.36, "magnetisation_T": 0.21, "site_moments_μB": {"Cu": 0.5, "Mn": 3.98, "O1": 0.11, "O6": 0.04}, "spin_polarisation_at_fermi_level_percent": -56, "list_of_orders": [{"order": "Cu opposed to Mn (spins opposed in none of the Cu–Cu pairs at 4.18 Å, none of the Mn–Mn pairs at 4.18 Å and all of the Cu–Mn pairs at 6.00 Å)", "energy_meV_per_magnetic_atom": -0.4}, {"order": "parallel spins", "energy_meV_per_magnetic_atom": 0}, {"order": "spins opposed in none of the Cu–Cu pairs at 4.18 Å, none of the Mn–Mn pairs at 4.18 Å and half of the Cu–Mn pairs at 6.00 Å", "energy_meV_per_magnetic_atom": 0.4}, {"order": "spins opposed in all of the Cu–Cu pairs at 4.18 Å, all of the Mn–Mn pairs at 4.18 Å and all of the Cu–Mn pairs at 6.00 Å", "energy_meV_per_magnetic_atom": 95}]}, "structure": {"cell": {"a": 8.48, "c": 4.185}, "sites": [["Cu", "1a", 0, 0, 0], ["Mg", "2f", 0, 0.5, 0], ["Mg", "4j", 0.2469, 0.2469, 0], ["Mg", "4m", 0.2491, 0, 0.5], ["Mg", "4o", 0.2459, 0.5, 0.5], ["Mn", "1c", 0.5, 0.5, 0], ["O", "1b", 0, 0, 0.5], ["O", "1d", 0.5, 0.5, 0.5], ["O", "2e", 0, 0.5, 0.5], ["O", "4k", 0.2502, 0.2502, 0.5], ["O", "4l", 0.2576, 0, 0], ["O", "4n", 0.2473, 0.5, 0]], "relaxed_in": "r²SCAN+U (U = 1.7 eV on Mn)", "starting_structure": "a calculated one from the Materials Project"}, "ground_state": {"method": "r²SCAN+U", "program": "dft", "energy_above_hull_meV_per_atom": 38}, "notes_on_the_results": {"notes": ["By their coarse meshes of k-points, the list's energies can be several meV off.", "The polarisation is averaged over about 0.1 eV, and is negative since it favours the minority spin.", "The magnetic order is undecided, since the lowest states are too close to rank with confidence. One of them has a net moment of 4.0 μB per formula unit, and the values are for another. The pairs that O bridges at over 140° are Cu–O–Cu at 4.18 Å (180°); and Mn–O–Mn at 4.18 Å (180°).", "This is the lowest state found from eight collinear starts. The list's distances and energies, per Cu or Mn atom, are from rougher runs with fewer k-points, on the structure relaxed from parallel spins. With the full k-points, and relaxed only where that promised a gain, the best other state lies within 0.1 meV per Cu or Mn atom of it. The list leaves out further states, from +25 up.", "The electrons with a U may settle in several states, and this is the lowest that a search found in this cell.", "The ground state's Fermi level lies about 1.0 eV below a gap of about 2.0 eV, with 1 hole between them for every 32 atoms.", "The crystal comes out as a metal with its U, which suits insulators: a U favours moments, and an order of charges or orbitals that would open a gap can be missed."]}}